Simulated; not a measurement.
{"formula": "Sr5V3O13", "space_group": "P6_3/m", "property": "electronic permittivity and Born charges", "method": {"name": "HSE06 perturbation theory, with the ions held, on the structure from r²SCAN, in its magnetic order", "program": "dft", "known_error": "In our tests of HSE06 on 15 magnetic insulators, beside four in which it gave no value or didn't finish, the electronic permittivity was typically 6% from the measured one, and no crystal's mean error was much over 10%, except in two compounds of Eu, whose values were 20 and 51% too high."}, "notes": ["The indices and the reflectance, at normal incidence, hold well below the gap and above the vibrations, and the polarisability is by Clausius and Mossotti's relation. A single permittivity is a mean over directions, and the single index and the reflectance follow from the mean electronic permittivity. The principal indices are listed lowest first, and the birefringence is their spread.", "Tensors have x along a and y in the plane of a and b, and a Born tensor is that of the atom at its site's listed position, with a row for each direction of the field. An element's sites are numbered in the structure's order.", "The structure's stability wasn't tested in HSE06.", "The remaining notes are on the crystal's structure and ground state.", "Where the moments lie on non-metals, the gap in r²SCAN can be far narrower than a hybrid functional's.", "r²SCAN can choose the wrong magnetic order, or give one to a crystal that really has none."], "values": {"electronic_permittivity": 3.13, "refractive_index": 1.77, "principal_refractive_indices": [1.754, 1.776, 1.776], "birefringence": 0.022, "reflectance_below_the_gap": 0.077, "electronic_polarisability_Å3_per_formula_unit": 32.3, "electronic_permittivity_tensor": [[3.16, 0, 0], [0, 3.16, 0], [0, 0, 3.08]], "born_charges_e": [{"site": "Sr1", "mean": 2.58, "tensor": [[2.52, -0.21, 0], [0.21, 2.52, 0], [0, 0, 2.68]]}, {"site": "Sr2", "mean": 2.6, "tensor": [[2.75, 0.2, 0], [0.01, 2.47, 0], [0, 0, 2.58]]}, {"site": "V", "mean": 3.45, "tensor": [[3.75, -0.34, 0], [-0.42, 3.33, 0], [0, 0, 3.29]]}, {"site": "O1", "mean": -1.21, "tensor": [[-1.48, 0.07, 0], [-0.07, -1.48, 0], [0, 0, -0.66]]}, {"site": "O2", "mean": -2.01, "tensor": [[-3.26, -0.88, 0], [-0.91, -1.5, 0], [0, 0, -1.26]]}, {"site": "O3", "mean": -1.79, "tensor": [[-2.6, 0.81, 0], [0.83, -1.75, 0], [0, 0, -1.03]]}, {"site": "O4", "mean": -1.79, "tensor": [[-1.65, 0.22, 0.69], [0.24, -1.13, -0.49], [0.75, -0.57, -2.57]]}]}, "structure": {"cell": {"a": 10.072, "c": 7.426}, "sites": [["Sr", "4f", "1/3", "2/3", 0.0014], ["Sr", "6h", 0.0097, 0.2561, 0.25], ["V", "6h", 0.3996, 0.3665, 0.25], ["O", "2a", 0, 0, 0.25], ["O", "6h", 0.1625, 0.6787, 0.25], ["O", "6h", 0.5327, 0.1292, 0.25], ["O", "12i", 0.094, 0.3433, 0.5669]], "relaxed_in": "r²SCAN", "starting_structure": "a calculated one from the Alexandria database"}, "ground_state": {"method": "r²SCAN", "program": "dft", "energy_above_hull_meV_per_atom": 20, "magnetic_order": "antiferromagnetic"}, "run_times": {"this_property": ["HSE06 single point (42 atoms, 12 k-points, spin-polarised): 2.6 min on 16 vCPUs (AMD EPYC).", "HSE06 DFPT permittivity and Born charges with their ground state (42 atoms, 12 k-points, spin-polarised): 26 min on 32 vCPUs (AMD EPYC).", "Together these used 14 vCPU-hours."]}}